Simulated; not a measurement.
{"series": "Knocking Co, kicked with any ligands of its own, off Co, along the normal", "what_changes": "the face and its ending, and with them the slab", "about": "These values are gathered from the members' own records, and the series may have further members that aren't given here. A pair of members is compared in the methods that have both. The methods disagree on it if two put it in opposite orders, each by more than any stated margin, and it's otherwise too close to tell if one is within that margin. Signs are counted likewise. A percentage is null where the mean size is within the margin. Agreement between methods doesn't show that they're right.", "quantities": [{"quantity": "the least kick that takes it off, in eV", "methods_and_checks": ["Molecular dynamics in r²SCAN in VASP, on few k-points, with each threshold found to within 3%. Where surfaces are compared, each has one site, chosen for its few bonds to the host, and beside a foreign atom if any is. It needn't be the easiest site. A group's atoms all get the same velocity, and the threshold for a recoil of just one of them could be quite different. A sample was searched again in other functionals. Three thresholds in r²SCAN were checked against electron-beam damage. A threshold's largest part is the energy to free an atom, which was checked by 24 elements' cohesive energies, without zero-point or spin–orbit terms. In r²SCAN those are a mean of 0.36 eV (6%) off, and the differences between elements 0.51 eV (25%), of which 94% have the right sign. The three thresholds meet the marks that were set beforehand, but those differences miss theirs, of 20%, so a comparison between elemental solids is rough."], "members": [{"member": "Co(0001), with a full layer of H in fcc hollows: Co from atom 49, with 12 bonds to Co and H", "note": "Its own record lists doubts.", "r²SCAN": 6.91}, {"member": "bare Co(0001): Co from atom 48, with 9 bonds to Co", "r²SCAN": 6.41}, {"member": "bare Co(10-10): Co from atom 56, with 8 bonds to Co", "note": "Its own record lists doubts.", "r²SCAN": 5.74}]}, {"quantity": "the frozen removal energy, in eV", "methods_and_checks": ["In VASP, on few k-points. The energy to take the kicked atoms far away with every atom frozen, theirs and the slab's, as single points on the r²SCAN structure. The slab and the free atoms are each neutral, and each the lowest that a few starting spins led to. The other methods start from r²SCAN's electronic states, and only rVV10 has long-range dispersion. Nothing relaxes, so it's more than a desorption energy. It can't be measured."], "members": [{"member": "Co(0001), with a full layer of H in fcc hollows: Co from atom 49, with 12 bonds to Co and H", "note": "Its own record lists doubts.", "r²SCAN": 6.43, "r²SCAN+rVV10": 6.72, "PBEsol": 7.85, "RPBE": 5.85}, {"member": "bare Co(0001): Co from atom 48, with 9 bonds to Co", "r²SCAN": 5.96, "r²SCAN+rVV10": 6.25, "PBEsol": 7.31, "RPBE": 5.46}, {"member": "bare Co(10-10): Co from atom 56, with 8 bonds to Co", "note": "Its own record lists doubts.", "r²SCAN": 5.45, "r²SCAN+rVV10": 5.72, "PBEsol": 6.87, "RPBE": 5.09}], "agreement": {"margin": 0.1, "all methods": {"on_each_member's_sign": {"agree": 3, "disagree": 0}, "on_each_pair's_order": {"agree": 3, "disagree": 0}}, "r²SCAN+rVV10 against r²SCAN": {"on_each_member's_sign": {"agree": 3, "disagree": 0}, "on_each_pair's_order": {"agree": 3, "disagree": 0}, "mean_difference": 0.283, "mean_absolute_difference_as_percent_of_the_mean_size": 4.8, "mean_absolute_difference_in_changes_between_members_as_percent_of_their_mean_size": 2.0}, "PBEsol against r²SCAN": {"on_each_member's_sign": {"agree": 3, "disagree": 0}, "on_each_pair's_order": {"agree": 3, "disagree": 0}, "mean_difference": 1.4, "mean_absolute_difference_as_percent_of_the_mean_size": 23.5, "mean_absolute_difference_in_changes_between_members_as_percent_of_their_mean_size": 7.1}, "RPBE against r²SCAN": {"on_each_member's_sign": {"agree": 3, "disagree": 0}, "on_each_pair's_order": {"agree": 3, "disagree": 0}, "mean_difference": -0.48, "mean_absolute_difference_as_percent_of_the_mean_size": 8.1, "mean_absolute_difference_in_changes_between_members_as_percent_of_their_mean_size": 22.4}}}]}